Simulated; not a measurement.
{"formula": "Ta4AuC2P", "space_group": "P-6m2", "property": "relaxed structure and formation energy", "method": {"name": "r²SCAN", "program": "dft", "known_error": "On alloys and other crystals with few anions or none in our tests, it missed measured formation enthalpies by 0.05 eV per atom and volumes by 1.5% on average. Its competing phases and elements may have used any of our builds. Put on one zero, their energies agreed within 0.13 meV per atom in nine of ten, but about one magnetic run in fifty ended in another state."}, "notes": ["A learned potential took the relaxation's first steps, and DFT finished it. No distortion of lower symmetry was looked for, except any that an order of spins or orbitals brings, so the crystal may be unstable against one.", "The values with spin–orbit coupling rest on a further run, with no atom moved. All the others leave it out.", "The hull is built from a list of measured and predicted phases of these elements, in the same method. Most of those were relaxed by a learned potential and then loosely by DFT, which in a few left the potential's cell as it was.", "In our tests the cohesive energies of 22 transition metals missed by 0.4 eV per atom on average, and a compound carries its elements' errors in proportion.", "The states at the Fermi level are averaged over about 0.1 eV.", "A label such as Ta1 counts that element's sites, in the structure's order.", "Our list of phases has no other structure of this formula, so none was compared."], "values": {"formation_energy_eV_per_atom": -0.665, "energy_above_hull_meV_per_atom": 36, "cohesive_energy_eV_per_atom": 7.4, "band_gap_eV": 0.0, "states_at_fermi_level_per_eV_per_atom": 0.36, "unenhanced_sommerfeld_coefficient_mJ_per_K2_per_mol_of_atoms": 0.84, "density_g_per_cm3": 14.34, "volume_Å3_per_atom": 14.13, "magnetic_order": "none", "formation_energy_with_spin_orbit_eV_per_atom": -0.67, "band_gap_with_spin_orbit_eV": 0.0, "states_at_fermi_level_with_spin_orbit_per_eV_per_atom": 0.36, "dimensions_of_bonding": 3, "is_polar": false, "nearest_neighbours_Å": {"Ta–C": 2.17, "Ta–P": 2.54, "Ta–Au": 2.88}, "neighbours": {"Ta1": "3 C at 2.23 Å, 3 P at 2.54 Å and 10 Ta (3 at 2.98, 6 at 3.23 and 1 at 3.44 Å) [TaC₃P₃ octahedron, angles 79 to 94°]", "Ta2": "3 C at 2.17 Å, 3 Au at 2.88 Å and 9 Ta (3 at 2.98 and 6 at 3.23 Å)", "Au": "6 Ta at 2.88 Å and 6 Au at 3.23 Å [anticuboctahedron]", "C": "6 Ta (3 at 2.17 and 3 at 2.23 Å)", "P": "6 Ta at 2.54 Å"}, "lowest_mixture_of_other_formulas": [{"formula": "Ta4C3", "space_group": "R-3m", "share_of_atoms": 0.438, "formation_energy_eV_per_atom": -0.715, "structure_is_from": "our own calculations"}, {"formula": "TaP", "space_group": "I4_1md", "share_of_atoms": 0.25, "formation_energy_eV_per_atom": -1.028, "structure_is_from": "the Materials Project"}, {"formula": "Ta2C", "space_group": "P-3m1", "share_of_atoms": 0.188, "formation_energy_eV_per_atom": -0.698, "structure_is_from": "the Materials Project"}, {"formula": "Au", "share_of_atoms": 0.125}], "energy_above_that_mixture_meV_per_atom": 36}, "structure": {"cell": {"a": 3.235, "c": 12.474}, "sites": [["Ta", "2g", 0, 0, 0.362], ["Ta", "2h", "1/3", "2/3", 0.1757], ["Au", "1a", 0, 0, 0], ["C", "2i", "2/3", "1/3", 0.2641], ["P", "1d", "1/3", "2/3", 0.5]], "relaxed_in": "r²SCAN", "before_relaxation": {"source": "a calculated one from the Open Quantum Materials Database", "space_group": "P-6m2", "cell": {"a": 3.24, "c": 12.611}, "sites": [["Ta", "2g", 0, 0, 0.3624], ["Ta", "2h", "1/3", "2/3", 0.1763], ["Au", "1a", 0, 0, 0], ["C", "2i", "2/3", "1/3", 0.2646], ["P", "1d", "1/3", "2/3", 0.5]]}}, "notes_on_the_results": {"notes": ["Through its 3 C and 3 P, Ta1 shares a face with 1 Ta, edges with 9 Ta, and corners with 9 Ta (Ta–C/P–Ta 137 to 177°). Through its 3 C, Ta2 shares edges with 3 Ta, and corners with 9 Ta (Ta–C–Ta 96 to 177°). That count leaves out Au.", "The formation energy is relative to bcc Ta, fcc Au, graphite and black P (measured enthalpies usually start from red P or else from white P, which lies higher).", "No lower state came from starting with parallel spins."]}, "run_times": {"relaxation_and_ground_state": ["The learned potential PET-MAD, first guess at the structure, which DFT may not use (8 atoms): 18 s on 4 vCPUs (AMD EPYC).", "r²SCAN single point, 5 runs (8 atoms): from 8 s (363 k-points, light settings) to 17 s (900 k-points) on 4 vCPUs (AMD EPYC), summing to 60 s.", "r²SCAN relaxation (8 atoms, 432 k-points, 5 steps): 16 s on 4 vCPUs (AMD EPYC).", "r²SCAN relaxation (8 atoms, 900 k-points, 5 steps): 11 s on 16 vCPUs (AMD EPYC).", "r²SCAN single point with band energies (8 atoms, 576 k-points, bands at 184 k-points): 23 s on 4 vCPUs (AMD EPYC).", "r²SCAN single point with density of states (8 atoms, 243 k-points, 1,944-point k-mesh for the density of states): 25 s on 4 vCPUs (AMD EPYC).", "r²SCAN+SOC single point with density of states (8 atoms, 243 k-points, 1,944-point k-mesh for the density of states): 17 s on 16 vCPUs (AMD EPYC).", "Together these used 17 vCPU-minutes."]}}